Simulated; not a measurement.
{"material": "amorphous SiO₂/largely crystalline HfO₂ with an oxide layer of 75% Ca and 25% Sc", "family": "dipole layers between amorphous silica and largely crystalline hafnia", "design": {"dopant": "Ca", "codopant": "Sc", "share": 25}, "added_cations_1e14_per_cm2": {"Ca": 5.44, "Sc": 1.81}, "method": "Learned potentials made this structure. NEP89 quenched the two films, and PET-MAD relaxed them, and then, with every mass set to 25 u, melted the middle of the stack at 5000 K, held it at 3200 K for 4.5 ps, cooled it to 1400 K in 9 ps and then to 100 K, and relaxed it. r²SCAN at 500 eV (PAW, Γ point, dipole correction) then relaxed it for up to 12 steps, towards 0.12 eV/Å. Atoms tagged 0 stayed where the potentials put them, and those tagged 2 moved as one body. The undoped stacks' and crystalline oxides' values were calculated beforehand in the DFT code, with the same PAW files. A threshold shift is the vacuum step of a blank, which is the same stack with a layer of HfO₂, less this stack's.", "check_against_measurements": "This method missed its check: for six elements, differences between mean shifts were 0.32 V off, where 0.25 was allowed and predicting no change gives 0.44. That supports a large change's direction, and not its size. The other quantities are unchecked. No measured shift was compared for Ca. Measured with Sc alone, in other stacks: −0.05 V for a whole film of its oxide, with fixed charge taken out (Adachi et al., ECS Transactions 11(4), 157, 2007).", "limits": "There is no silicon channel, gate metal or fixed charge, and the layer was put at the interface by hand. The potentials have no explicit long-range electrostatics. PET-MAD's energies favour large dipoles more than r²SCAN's do, so it probably exaggerates differences between layers. The slab's free faces can set its gap. The melt's height is fixed by an assumed volume for each oxide, which the added thickness mostly repeats.", "note": "This is one small glass. Its step scatters from glass to glass by 0.6 to 1.2 V, depending on the layer, so only the mean of many is a prediction. A state's shares are as the DFT code divides it among the atoms, and another division would give other shares.", "zero_of_the_shifts": "The blank only adds HfO₂ to HfO₂, which should shift nothing, yet its vacuum step lies 0.26 ± 0.05 V from that of the stack with no layer, for an unknown cause. So the zero of these shifts is unsure by about that much, and those from the blank were mostly more negative than the measured ones.", "threshold_shift_of_all_cells_V": {"mean": -0.64, "standard_error": 0.078, "cells": 128, "mean_from_the_stack_with_no_layer": -0.376}, "r2SCAN": {"vacuum_step_hafnia_less_silica_eV": -1.504, "slab_gap_eV": 4.302, "highest_filled_state_shares": {"Si": 0.04, "O": 0.94, "Hf": 0.0, "Ca": 0.02, "Sc": 0.0}, "lowest_empty_state_shares": {"Si": 0.01, "O": 0.46, "Hf": 0.45, "Ca": 0.04, "Sc": 0.04}, "threshold_shift_V": -0.275, "largest_force_left_eV_per_angstrom": 0.152, "dopants": {"Ca": {"effective_coordination_number": 4.97, "oxygen_bond_angstrom": 2.333, "share_of_its_oxygens_on_Si": 0.44, "share_of_its_oxygens_on_Hf": 0.64}, "Sc": {"effective_coordination_number": 4.39, "oxygen_bond_angstrom": 2.052, "share_of_its_oxygens_on_Si": 0.6, "share_of_its_oxygens_on_Hf": 0.4}}, "Si_O_Si_bridges": 41, "oxygens_on_one_Si": 14, "O_O_bonds": 0}, "structure_from_the_learned_potentials": {"cell_angstrom": [10.5, 10.5, 29.0], "elements": "Si O O Si O O O O O O O O O O Si O O O O Si O Si O Si O O O Si O O Si O Si Si O O O O O Si O O Si Si Si Si Si O O O O O O Si Si O O O Si Si Si Si O O O O O O Si Si O O O O O Hf O O Hf Hf O O O Hf Hf O Hf O Hf O O Hf O O O O O O O O O O Hf Hf O Hf O Hf Hf Hf O O Hf O O O O O O O O Hf O O O O O O Hf O O Hf O Hf Hf O Hf O Hf Hf Hf O O O O O O O O Ca Ca Sc Ca O O Ca O Sc Ca Ca O", "tags": "01100000110010110111111101010010011001101110101111100110110000110000011012222112121222122211122222122121112111112111221112112121122211112221212211111111111111111", "positions_angstrom": [[5.218, 5.362, 8.139], [0.695, 7.136, 15.662], [7.866, 6.464, 9.658], [4.324, 3.213, 6.25], [1.137, 1.319, 6.066], [6.629, 0.207, 6.269], [0.399, 10.289, 8.22], [4.559, 6.758, 7.58], [1.985, 1.205, 10.098], [4.926, 8.813, 13.494], [2.836, 3.386, 5.608], [2.194, 7.564, 6.796], [1.623, 6.172, 11.398], [7.838, 1.337, 8.386], [1.292, 2.455, 9.43], [1.593, 3.749, 10.395], [4.456, 1.588, 6.379], [9.302, 9.101, 10.216], [8.588, 10.062, 17.924], [7.328, 4.516, 14.987], [5.436, 5.637, 9.699], [4.83, 9.432, 9.367], [4.836, 9.788, 10.96], [8.66, 1.302, 12.512], [0.028, 6.51, 5.648], [8.661, 5.206, 14.476], [10.154, 7.907, 7.801], [1.685, 7.742, 11.206], [5.563, 3.87, 5.374], [4.366, 4.037, 7.673], [0.763, 4.825, 11.235], [4.326, 9.26, 6.428], [7.028, 4.199, 6.076], [8.832, 5.207, 9.2], [1.174, 8.247, 9.771], [3.38, 8.829, 8.792], [7.637, 2.713, 6.284], [6.001, 8.288, 9.202], [7.551, 0.802, 13.557], [1.472, 2.885, 6.345], [1.652, 1.964, 13.572], [0.712, 8.645, 12.172], [6.367, 6.944, 10.056], [0.607, 7.782, 6.478], [2.233, 7.186, 16.108], [0.201, 0.11, 6.599], [9.628, 9.084, 11.845], [5.847, 4.435, 14.239], [10.144, 2.28, 9.378], [6.696, 9.194, 15.863], [9.281, 4.958, 17.806], [1.792, 2.91, 7.936], [9.182, 0.542, 6.288], [0.481, 3.046, 13.76], [8.54, 2.274, 9.536], [9.522, 5.233, 7.697], [8.116, 1.824, 11.064], [0.564, 4.327, 12.774], [10.381, 8.952, 9.033], [7.81, 1.194, 6.784], [5.103, 0.162, 6.821], [3.623, 8.076, 7.367], [0.273, 3.218, 15.396], [9.831, 0.194, 12.192], [5.194, 0.178, 8.428], [0.514, 9.245, 5.764], [6.644, 5.122, 7.371], [0.252, 3.848, 5.872], [9.777, 5.136, 6.11], [4.743, 8.47, 11.961], [3.219, 6.066, 15.518], [8.309, 4.967, 5.388], [0.117, 10.0, 19.874], [5.366, 8.509, 21.801], [5.367, 5.79, 21.617], [1.869, 7.045, 23.198], [1.868, 5.791, 21.617], [3.529, 4.628, 19.984], [7.097, 8.695, 17.834], [5.364, 1.789, 23.19], [3.166, 8.135, 11.702], [3.614, 0.496, 23.555], [3.598, 9.883, 19.994], [7.115, 9.627, 22.087], [0.116, 4.382, 22.104], [1.863, 3.264, 21.808], [3.612, 8.668, 18.35], [7.112, 2.937, 23.624], [8.862, 1.789, 23.192], [8.865, 3.268, 21.811], [5.098, 4.726, 18.024], [0.175, 3.401, 18.347], [6.998, 1.839, 19.277], [7.115, 8.191, 23.62], [1.859, 0.541, 21.603], [8.87, 5.796, 21.623], [8.862, 0.542, 21.604], [1.868, 8.511, 21.8], [7.28, 7.192, 19.272], [0.113, 2.936, 23.626], [5.364, 0.538, 21.602], [5.227, 7.447, 17.781], [3.615, 4.379, 22.097], [1.791, 0.728, 19.478], [0.118, 4.642, 20.007], [5.443, 6.108, 19.474], [3.617, 8.193, 23.619], [1.842, 6.087, 19.526], [4.834, 5.047, 15.97], [8.927, 6.044, 19.552], [8.677, 7.677, 16.848], [1.805, 4.702, 18.02], [5.366, 7.043, 23.199], [3.629, 7.186, 19.79], [4.07, 3.276, 16.294], [1.769, 2.167, 17.864], [7.112, 0.495, 23.559], [3.619, 5.748, 23.572], [7.034, 9.809, 19.93], [3.81, 1.862, 19.381], [0.089, 1.986, 19.775], [3.616, 9.628, 22.083], [7.142, 4.765, 19.941], [9.157, 2.206, 17.694], [7.116, 5.748, 23.577], [3.099, 8.594, 15.951], [8.866, 8.514, 21.809], [2.164, 7.258, 17.758], [8.838, 0.807, 19.43], [5.366, 3.264, 21.805], [0.124, 5.749, 23.58], [1.862, 1.789, 23.191], [6.861, 5.385, 16.299], [3.42, 3.455, 18.265], [5.453, 0.638, 19.537], [0.078, 7.154, 19.398], [0.117, 9.63, 22.085], [0.111, 0.495, 23.56], [8.868, 7.046, 23.205], [4.827, 9.429, 15.337], [7.115, 4.382, 22.102], [4.202, 0.685, 14.995], [3.613, 2.937, 23.62], [0.12, 8.192, 23.619], [7.464, 2.966, 15.546], [10.244, 0.19, 15.609], [9.941, 5.22, 10.391], [2.065, 10.025, 17.902], [8.02, 3.802, 9.346], [0.05, 8.879, 17.734], [8.634, 9.219, 14.788], [9.249, 1.835, 15.661], [5.738, 2.073, 14.262], [9.478, 2.412, 13.404], [5.188, 10.015, 17.83], [1.979, 1.086, 15.786], [8.624, 8.362, 12.782], [9.492, 6.083, 16.068], [1.868, 0.395, 12.016], [7.271, 3.614, 17.925], [5.84, 7.343, 11.55]]}, "structure_after_r2SCAN": {"cell_angstrom": [10.5, 10.5, 29.0], "elements": "Si O O Si O O O O O O O O O O Si O O O O Si O Si O Si O O O Si O O Si O Si Si O O O O O Si O O Si Si Si Si Si O O O O O O Si Si O O O Si Si Si Si O O O O O O Si Si O O O O O Hf O O Hf Hf O O O Hf Hf O Hf O Hf O O Hf O O O O O O O O O O Hf Hf O Hf O Hf Hf Hf O O Hf O O O O O O O O Hf O O O O O O Hf O O Hf O Hf Hf O Hf O Hf Hf Hf O O O O O O O O Ca Ca Sc Ca O O Ca O Sc Ca Ca O", "tags": "01100000110010110111111101010010011001101110101111100110110000110000011012222112121222122211122222122121112111112111221112112121122211112221212211111111111111111", "positions_angstrom": [[5.218, 5.362, 8.139], [-0.175, 7.53, 15.168], [7.797, 6.514, 9.621], [4.324, 3.213, 6.25], [1.137, 1.319, 6.066], [6.629, 0.207, 6.269], [0.399, 10.289, 8.22], [4.559, 6.758, 7.58], [1.966, 1.332, 10.223], [4.916, 8.732, 13.553], [2.836, 3.386, 5.608], [2.194, 7.564, 6.796], [1.62, 6.277, 11.448], [7.838, 1.337, 8.386], [1.268, 2.531, 9.462], [1.488, 3.861, 10.421], [4.456, 1.588, 6.379], [9.269, 9.171, 10.167], [7.835, 10.432, 17.554], [6.425, 4.79, 14.4], [5.41, 5.624, 9.702], [4.818, 9.445, 9.38], [4.837, 9.796, 10.978], [8.407, 1.403, 12.336], [0.028, 6.51, 5.648], [7.766, 5.509, 13.947], [10.154, 7.907, 7.801], [1.606, 7.858, 11.278], [5.563, 3.87, 5.374], [4.366, 4.037, 7.673], [0.675, 4.995, 11.206], [4.326, 9.26, 6.428], [7.028, 4.199, 6.076], [8.793, 5.29, 9.166], [1.154, 8.287, 9.805], [3.38, 8.829, 8.792], [7.637, 2.713, 6.284], [5.979, 8.302, 9.209], [7.213, 0.994, 13.337], [1.472, 2.885, 6.345], [1.092, 2.264, 13.548], [0.565, 8.756, 12.187], [6.303, 6.958, 10.067], [0.607, 7.782, 6.478], [1.38, 7.601, 15.569], [0.201, 0.11, 6.599], [9.492, 9.183, 11.804], [4.976, 4.59, 13.608], [10.12, 2.323, 9.394], [5.98, 10.043, 15.63], [8.35, 5.36, 17.213], [1.792, 2.91, 7.936], [9.182, 0.542, 6.288], [-0.064, 3.354, 13.671], [8.514, 2.331, 9.468], [9.522, 5.233, 7.697], [7.895, 1.817, 10.881], [0.213, 4.619, 12.721], [10.381, 8.952, 9.033], [7.81, 1.194, 6.784], [5.103, 0.162, 6.821], [3.623, 8.076, 7.367], [-0.552, 3.586, 15.234], [9.604, 0.301, 12.183], [5.194, 0.178, 8.428], [0.514, 9.245, 5.764], [6.644, 5.122, 7.371], [0.252, 3.848, 5.872], [9.777, 5.136, 6.11], [4.67, 8.498, 11.998], [2.347, 6.445, 14.991], [8.309, 4.967, 5.388], [-0.774, 10.432, 19.412], [4.43, 8.95, 21.265], [4.431, 6.231, 21.081], [0.933, 7.486, 22.663], [0.932, 6.232, 21.081], [2.614, 5.072, 19.456], [6.307, 9.148, 17.449], [4.428, 2.23, 22.654], [3.058, 8.302, 11.81], [2.678, 0.937, 23.019], [2.687, 10.318, 19.482], [6.179, 10.068, 21.551], [-0.82, 4.823, 21.569], [0.927, 3.705, 21.272], [2.688, 9.112, 17.854], [6.177, 3.377, 23.088], [7.927, 2.23, 22.657], [7.93, 3.708, 21.276], [4.07, 5.282, 17.394], [-0.732, 3.807, 17.71], [6.056, 2.246, 18.74], [6.179, 8.632, 23.085], [0.923, 0.982, 21.068], [7.934, 6.236, 21.087], [7.927, 0.983, 21.068], [0.932, 8.952, 21.265], [6.402, 7.58, 18.808], [-0.822, 3.377, 23.09], [4.428, 0.979, 21.067], [4.415, 8.077, 17.308], [2.68, 4.82, 21.561], [0.857, 1.168, 18.995], [-0.813, 5.034, 19.439], [4.537, 6.559, 18.924], [2.681, 8.634, 23.084], [0.938, 6.497, 18.985], [3.868, 5.24, 15.29], [8.03, 6.405, 19.0], [7.744, 8.042, 16.354], [0.899, 5.121, 17.476], [4.431, 7.484, 22.664], [2.73, 7.608, 19.261], [3.178, 3.503, 15.838], [0.896, 2.564, 17.395], [6.177, 0.936, 23.024], [2.683, 6.189, 23.036], [6.002, 10.197, 19.351], [2.874, 2.34, 18.954], [-0.827, 2.434, 19.219], [2.681, 10.068, 21.547], [6.189, 5.158, 19.371], [8.186, 2.604, 17.205], [6.181, 6.189, 23.041], [2.234, 9.023, 15.383], [7.931, 8.955, 21.273], [1.301, 7.674, 17.221], [7.946, 1.292, 18.929], [4.43, 3.704, 21.27], [-0.812, 6.189, 23.044], [0.927, 2.23, 22.656], [5.859, 5.648, 15.677], [2.507, 3.887, 17.762], [4.476, 1.092, 18.981], [-0.838, 7.544, 18.853], [-0.818, 10.07, 21.549], [-0.825, 0.935, 23.024], [7.933, 7.487, 22.669], [4.134, 9.808, 15.042], [6.18, 4.822, 21.566], [3.536, 0.782, 13.975], [2.678, 3.378, 23.085], [-0.815, 8.633, 23.083], [6.638, 3.254, 14.966], [9.47, 0.486, 15.309], [9.928, 5.444, 10.304], [1.122, 10.414, 17.45], [8.022, 3.868, 9.342], [-0.807, 9.251, 17.241], [7.795, 9.526, 14.432], [8.395, 2.085, 15.231], [5.207, 2.206, 13.494], [9.024, 2.683, 13.121], [4.017, 10.634, 17.19], [1.211, 1.227, 15.543], [8.395, 8.451, 12.624], [8.602, 6.475, 15.484], [1.781, 0.607, 12.212], [6.321, 3.996, 17.354], [5.707, 7.329, 11.542]]}, "run_times": ["melt and quench of 2 cells with the learned potential PET-MAD, 64 runs (161 atoms): 2,062 to 7,058 s each on 4 vCPUs (AMD EPYC, Intel Xeon).", "r²SCAN relaxation, 128 runs (161 atoms): 92 to 856 s each on 16 vCPUs (AMD EPYC, Intel Xeon).", "HSE06 single point, 4 runs (161 atoms): 427 to 442 s each on 16 vCPUs (AMD EPYC)."]}